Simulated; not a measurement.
{"film": "Ni", "face": "Ni(111)", "precursor": "NiCp(NO)", "co_reactants": ["CH3OH"], "abbreviations": {"CpH": "cyclopentadiene, C5H6", "Cp": "cyclopentadienyl, C5H5"}, "about": "A calculated cycle of thermal atomic layer deposition (ALD), in growth on one face of the film itself, so it says nothing of nucleation on another material. Its values are calculated, and use a measurement only where they say so. The precursor and the process may never have been tried, and volatility wasn't calculated. * marks an adsorbed species, (g) a gas and (s) a solid. Formulas show which atoms are joined, and no multiple bonds.", "caveat": "In rev-vdW-DF2's tests of this slab with Cl, CO and an adatom, a finer k-mesh than the energies' moved an energy of adsorption by up to 0.01 eV (0.8%), a wider cell (where the site was the same) by 0.007 eV (0.4%), and more held layers by 0.01 eV (0.6%), where the percentages are of those energies' mean size. r²SCAN+rVV10 makes the clean slab a stronger magnet than rev-vdW-DF2 does (0.81 μB an atom against 0.65), and can stand apart on it: counted from CH₄ and H₂, it puts a C atom 0.48 eV higher, against at most 0.13 on the pure metals without spin.", "series": ["Thermal ALD on Ni(111) with CH3OH, in which the metal's precursor changes", "Thermal ALD on Ni(111) from NiCp(NO), in which the co-reactant changes", "Thermal ALD from NiCp(NO) and CH3OH, in which the film or its face changes"], "conditions": "NiCp(NO) at 10 Pa for 2 s, then CH3OH at 100 Pa for 10 s, each followed by 5 s in vacuum.", "method": {"slab": "The slab was cut from the crystal at rev-vdW-DF2's lattice (a = 3.497 Å), and is 6.1 Å thick, with its lowest 50% of atoms held. It's a magnet in rev-vdW-DF2, with up to 0.7 μB on an atom, and the learned potentials that proposed its structures take no spin.", "dft": "Plane-wave PAW DFT in our DFT code. Each adsorbed fragment and each step was calculated alone on a slab about 11 to 14 Å wide. Learned potentials proposed poses and paths, and rev-vdW-DF2 gave the structures and the adsorbates' harmonic vibrations. r²SCAN+rVV10, optB88-vdW and RPBE are single points on those. optB88-vdW is close kin to rev-vdW-DF2, so their agreement shows little. RPBE has no dispersion, and can leave a molecule unbound on those structures, which acts as a false barrier to its landing, so its kinetics means little for bulky precursors.", "network": "The steps were listed by rule: the loss of each ligand, the scissions of small fragments, chosen transfers of H and of ligands, and the ways to volatile products. A step outside that list may be faster. A metal complex or silane that any of our cycles doses is taken only in the pose in which it lands, even where a step makes it on the face. Some have a form that is lower by 0.2 to about 2 eV, so such a step can be far too slow. A larger ligand breaks down only by the one or two routes that a rough search with the learned potential PET-MAD found easiest, and takes H in one order. That choice matters: for one Ru precursor, adding other cycles' carbon fragments cut the growth 7 to 600 times, and the precursor's own deposition thousands of times.", "rates": "Harmonic transition-state theory, on the adsorbates' own modes less a saddle's lowest, with those under 50 cm⁻¹ raised to that, and ideal gases with their full entropy. There's no tunnelling, and equivalent paths count once. Diffusion and a molecule's landing in its adsorbed state are assumed to have no barrier. An atom joins or leaves a solid, with no barrier, as a bare adatom. On a flat face a lone one usually lies well above the solid, so the last ligand may leave more easily at a real step or island. A metal atom can also do so with one of the face's O, as at a kink, and in a further run with one halogen. Either can give etching, which may or may not be real. Where DFT's layers of a compound film's own elements, or of Al or Zn, gather into islands, atoms also pass straight between those and the solids, which can speed etching as well as growth, though a step's values are a lone adatom's. Other atoms first have to leave theirs.", "simulation": "Our own mean-field rate equations, with 15 sites a nm² and nothing fitted to measurements, ran from the clean face for up to 100 cycles. Residues can go on building up for thousands, so even a growth that isn't marked as still changing may later fall, or stop. By-products never return, one with a metal, Si or B but no C or H leaves no faster than its vapour pressure in that functional allows (where it isn't also a reactant, and the calculated solids and 100 Pa of O2 can make it up; RPBE's is often many powers of ten above the others', and can give false etching), and the face keeps its structure. In a cycle, residues stay on top and block the face, and a solid that their chemical potentials favour is only noted. The precursor was also run by itself, on the steps that all its cycles on this face share, and once more with its metal's carbides, nitrides, oxides and phosphides free to grow and one atomic layer of the film within reach. Any carbon of its own can also become graphite, with no barrier, in a third such run, and in no other. In those three its own O, and its N except on a nitride, are crowded as its other fragments are. No other solid has a surface of its own, so the model can miss the growth of an oxide that ends a real window. The cycles ended sooner only where they repeated exactly, or were very slow to integrate. Any others are marked as still changing if their deposit varied by over 5% plus 0.005 atoms a nm² in the last 30, unless they swing. A swing's mean can depend on the time steps. Bare foreign adatoms that are under 1e-20 a site name no solid, unless the face also holds islands of them, or bare carbon chains.", "crowding": "A fragment's binding weakens as in DFT's layers of it, or of one with the same two or more atoms other than H, and steeply beyond the densest, which a small cell can make too sharp for a large ligand. Any other, and NH3, is raised by the layer's spreading pressure times its van der Waals footprint, and if it's volatile by at most its binding. Any attraction in DFT's layers is left out, unless single atoms gather into islands. A gas with a calculated vapour pressure counts as volatile above 1e-4 Pa, a sharp switch that can itself start or stop the growth. Only this cycle's own layers lend their curves, so another cycle on this face may crowd the same fragment differently. A molecule that may lie on top of the layer takes almost no room, so one that evaporates slowly can pile up past a layer. A metal complex's saddle is raised as its reactants are, and any other by the mean of its two sides. There are no hydrogen bonds between unlike species, so NH3 and H2O are hindered too much. In 5678 of our rev-vdW-DF2 calculations of a fragment or a saddle in a layer of another, made after this rule was chosen, the mean rise was 0.52 eV, and 0.80 eV by this rule, whose mean error was 0.50 eV (77% of the rises' mean size). 40% of those layers were of O, CO, Cl or F, and 75% on pure metals. A full layer can jam, since a step's products need their whole size in it, which can give a false lack of growth. Growth can be very sensitive to those sizes: making one residue 7% smaller cut one cycle's a hundredfold, and giving fragments that differ only in H their own sizes, in place of one, moved some onsets by over 200 K, in several functionals alike. The model also assumes that H crowds only H, that bare metal atoms crowd only each other, that a co-reactant's own O, N, halogen, Si, B, Al or Zn species crowd only each other (but for O beside a halide or oxide precursor), and that all the rest crowd each other. In DFT's layers those groups do crowd each other. The assumption stands in for a real layer's defects and for reactions on top of it, so the groups' amounts can add up to more than a real face holds. One further run has a single group. Where a layer was calculated in two cells, and its lone fragment binds more strongly in the wider one than in the narrower, that gain is left out, as is any smaller repulsion."}, "checks_against_measurements": ["This model missed our pass mark against published processes (70% of each outcome right, and temperatures within 50 K, better than guessing their median and 75% in order). So did an earlier version, whose cases guided its changes. It ran at its own doses, on flat faces, and is fitted to no case, but wasn't built blind to any. Growth counted, self-limited or not, at any temperature that the paper tried, unless one foreign solid stayed favoured. The figures are rev-vdW-DF2's. Its new cases are too few for a pass. Of 6 processes that grew the metal, it grew it in 3, but all of those are just old cases with one more dose. In 6 that grew an oxide or a nitride, it grew no metal, but nothing else either. For 7 precursors, its temperatures of decomposition were a mean 219 K from the published ones (42% of the absolute temperature; +162 K with its sign), or 120 K (23%; +40 K) if their carbon can become graphite, against 85 K for guessing their median. Many of the published ones are only upper bounds, and one is disputed. On the old cases, which are no test of the changes, it grew the metal in 19 of the 24 that did (RPBE in 4, and rev-vdW-DF2 in 2 if every adsorbate crowds every other), and wrongly in 3 of the 11 that didn't. It was off by 78 K (16%; +58 K) in 18 lowest reported temperatures of growth, against 47 K for guessing, and by 267 K (50%; +255 K) in 8 of decomposition, or 126 K (24%; +37 K) with graphite, against 86 K. Temperatures outside 50 to 650 °C count as those ends, and without graphite 9 of the 15 precursors didn't decompose below 650 °C. Most of the processes that grew the metal burn the ligands of Ru, Rh or Ir, and none confirms the model's growth from a chloride, or of a silicide or an aluminide.", "The model also missed our pass mark on published processes for Co, Cu, Ni, Pt, W and four nitrides, with no silicide or aluminide among them. They were listed beforehand, but the model was then changed after runs on closely related cycles, and a few weren't calculated. In rev-vdW-DF2 it grew the metal in 13 of 15 that did (7 if every adsorbate crowds every other, and 4 in RPBE), though two of those were only a Cu precursor's own decomposition. The count stayed at 13 until more of nitrogen's steps were added, which made it 14, but that came after these results had been seen, so the gain is no test. It grew the metal in just 2 of 12 more that had been set aside as poorer tests. It grew a conducting nitride in 2 of 10 that did, and only from 450 °C. Of 28 that gave an oxide, another nitride or nothing, it wrongly grew the conductor in 11 (4 with that crowding), and nothing in 14. With O₂ or O₃ as the only co-reactant, all 12 processes of Co, Cu, Ni and W really gave oxides, but it gave the metal in 7. It was off by a mean 122 K (23% of the absolute temperature; +89 K with its sign) in 11 lowest reported temperatures of growth, most of all on the nitrides, against 79 K for guessing their median. In 11 temperatures of decomposition, many only bounds and none on Cu or Ni, it was off by 264 K (51%; +264 K), or 135 K (26%; +84 K) with graphite, against 66 K. Those figures count as 650 °C the 2 that didn't grow below that, and the 7 that didn't decompose (1 with graphite).", "Against the tabulated enthalpies of 26 whole reactions of 12 precursors (halides, carbonyls and RuO₄), for each molecule of precursor, the mean absolute error was 1.57 eV (47% of the mean size) in rev-vdW-DF2, 1.59 (47%) in r²SCAN+rVV10, 1.94 (57%) in optB88-vdW and 1.76 (52%) in RPBE. Every one was too far uphill in every method, so the methods' spread doesn't show this error. VASP repeated three of them in all but RPBE, and was a further 0.05 to 0.36 eV uphill (2% to 13% of the error). In rev-vdW-DF2, 93 differences between them of over 0.3 eV (5.1 on average) were 15% off, and 95% had the right sign. So rev-vdW-DF2 missed our pass mark (0.5 eV and 15%). For 3 that burn two precursors' ligands, the mean absolute error was 5.53 eV (8.9% of the mean size) in rev-vdW-DF2, 4.46 (7.1%) in r²SCAN+rVV10, 5.67 (9.1%) in optB88-vdW and 4.88 (7.8%) in RPBE. So rev-vdW-DF2 missed our pass mark (the same).", "Against 15 barriers of small molecules on Ru, Rh, Ir and NiAl, derived from measurements (three are those of functionals that match molecular beams, one of them RPBE), the mean absolute error was 0.41 eV (46% of the mean size) in rev-vdW-DF2, 0.50 (55%) in r²SCAN+rVV10, 0.35 (39%) in optB88-vdW and 0.16 (18%) in RPBE. On average rev-vdW-DF2 put the 7 from the gas 0.56 eV (77%) too low, the 5 splittings on the surface 0.29 eV (31%) too low and the 3 recombinations 0.28 eV (22%) too high. In rev-vdW-DF2, 29 differences between them of over 0.2 eV (0.87 on average) were 58% off, and 86% had the right sign. So rev-vdW-DF2 missed our pass mark (0.2 eV and 25%, with differences under 50% off and 85% right in sign). RPBE met it. Trends between faces are barely tested. No measured case had a halogen, a precursor or a large ligand, or was on Mo or a silicide.", "Against 9 binding energies of H, O and small molecules on Ru, Rh and Ir, derived from measurements, the mean absolute error was 0.33 eV (29% of the mean size) in rev-vdW-DF2, 0.49 (43%) in r²SCAN+rVV10, 0.33 (29%) in optB88-vdW and 0.29 (25%) in RPBE. In rev-vdW-DF2, all of them were too strong. RPBE's error is mostly that of NH₃ and two alkanes, which it binds too weakly or not at all. In rev-vdW-DF2, 7 differences between them of over 0.2 eV (0.61 on average) were 25% off, and 100% had the right sign. So rev-vdW-DF2 missed our pass mark (0.2 eV and 25%, with differences under 50% off and 85% right in sign). Trends between faces are barely tested. No measured case had a halogen, a precursor or a large ligand, or was on Mo or a compound."], "this_network": {"fragments": 79, "steps": {"with a saddle": 108, "with an estimated top": 2}, "layers": 18}, "how_steps_are_given": "Each functional's list is the reaction energy and the barrier (electronic, in eV), and log10 of the rate constant per second at 200, 300 and 400 °C. All are for the bare face, and count from reactants that lie apart, so crowding changes them. A rate is the constant times each reactant's coverage, and a landing's is for one site at its dose's pressure. The bonds and the prefactor are rev-vdW-DF2's, and the prefactor goes with the electronic barrier at 300 °C. The lists of fastest steps rank only scissions, chosen transfers and desorption, and not additions or most other reverse steps, which may be faster.", "cycle": {"simulation": "rev-vdW-DF2's at 500 °C", "outcome": "self-limited growth, with solid C favoured", "its last cycle's balance for each Ni atom, to two figures, without traces but with side reactions, which an endless supply of gas can make huge": "NiCp(NO)(g) + 0.084 CH3OH(g) → Ni(s) + 0.052 HCHO(g) + 2.2 C2H2(g) + 0.31 HCN(g) + 0.34 CO(g) + 0.27 H2(g) + 0.69 NO(g)", "route": "One closed route along that cycle's net flows, for one unit of Ni. Others run beside it, so its net reaction needn't be the balance. On balance this route takes up no CH3OH.", "net": {"reaction": "NiCp(NO)(g) → Ni(s) + 5/2 C2H2(g) + NO(g)", "electronic energy, and free energy at 200, 300 and 400 °C with each gas at 1 bar, in eV": {"rev-vdW-DF2": [6.28, 4.02, 3.6, 3.18], "r²SCAN+rVV10": [6.34, 4.08, 3.66, 3.24], "optB88-vdW": [6.05, 3.78, 3.36, 2.94], "RPBE": [5.84, 3.57, 3.16, 2.74]}, "agreement": "The functionals agree on the sign at 300 °C, where they differ by up to 0.50 eV, or 15% of its mean size.", "by_other_methods": {"about": "Enthalpy at 298 K, partly from measurement. The gases and the solid's free atoms are in each method, in Gaussians, with rev-vdW-DF2's vibrations. The atoms condense by their elements' measured enthalpies of sublimation (CRC Handbook, 2000), and a compound forms from its elements in rev-vdW-DF2. It has no spin–orbit coupling, whose lowering of a heavy atom would put deposition further downhill. No rate or simulation uses it. Against the tabulated enthalpies of 12 reductions of gaseous halides and oxides by H₂, the mean absolute error was 0.46 eV (20% of the mean size) in ωB97M-V, 0.55 (23%) in ωB97M(2) and 0.35 (15%) in CCSD(T). So ωB97M-V missed our pass mark (0.5 eV and 15%). On the 26 reactions by which the slabs' methods were checked, the mean absolute error was 0.72 eV (21% of the mean size) in ωB97M-V, 0.85 (25%) in ωB97M(2) and 0.32 (9.4%) in CCSD(T). On the 3 that burn ligands, the mean absolute error was 1.68 eV (2.7% of the mean size) in ωB97M-V, 1.68 (2.7%) in ωB97M(2) and 0.32 (2.1%) in CCSD(T) (on the 1 that gave a value). No scored case had Rh or Ir. The double hybrid ωB97M(2) can break down on Ni and Co complexes: it gives 4.0 eV for Ni(CO)4 → Ni + 4 CO, over twice CCSD(T)'s 1.9. No scored case had Co.", "enthalpy_at_25_°C_eV": {"CCSD(T)": 5.38, "ωB97M-V": 4.19, "ωB97M(2)": 5.94}}}, "doses": [{"dose": "NiCp(NO)", "sum": "NiCp(NO)(g) → Ni(s) + 5/2 C2H2(g) + NO(g)", "steps": [{"step": "NiCp(NO)(g) → NiCp(NO)*", "rev-vdW-DF2": [-2.17, 0.0, 3.8, 3.8, 3.7], "r²SCAN+rVV10": [-2.57, 0.0, 3.8, 3.8, 3.7], "optB88-vdW": [-2.23, 0.0, 3.8, 3.8, 3.7], "RPBE": [-0.56, 0.0, 3.8, 3.8, 3.6]}, {"step": "NiCp(NO)* → Ni(Cp)* + NO*", "rev-vdW-DF2": [-0.26, 0.44, 8.9, 9.7, 10.3], "r²SCAN+rVV10": [-0.06, 0.52, 8.1, 9.1, 9.7], "optB88-vdW": [-0.25, 0.44, 8.9, 9.7, 10.3], "RPBE": [-0.53, 0.38, 9.6, 10.3, 10.8], "bonds_at_the_saddle": "Ni–N 2.29 Å", "log10_prefactor": 13.6}, {"step": "Ni(Cp)* → Ni(cyclo[CCHCHCHCH])* + H*", "rev-vdW-DF2": [0.02, 0.58, 7.8, 8.6, 9.1], "r²SCAN+rVV10": [0.0, 0.69, 6.6, 7.6, 8.3], "optB88-vdW": [0.17, 0.74, 6.1, 7.2, 8.0], "RPBE": [0.82, 1.38, -0.7, 1.6, 3.2], "bonds_at_the_saddle": "C–H 1.77 Å", "log10_prefactor": 13.7}, {"step": "Ni(cyclo[CCHCHCHCH])* → Ni* + cyclo[CCHCHCHCH]*", "rev-vdW-DF2": [0.79, 0.81, 4.2, 5.7, 6.7], "r²SCAN+rVV10": [0.86, 0.86, 4.3, 5.7, 6.8], "optB88-vdW": [0.77, 0.79, 4.4, 5.9, 6.9], "RPBE": [0.7, 0.78, 4.5, 6.0, 7.0], "bonds_at_the_saddle": "Ni–C 3.09 Å", "log10_prefactor": 12.8}, {"step": "cyclo[CCHCHCHCH]* → CHCHCHCHC*", "rev-vdW-DF2": [-0.25, 0.58, 7.0, 8.0, 8.7], "r²SCAN+rVV10": [-0.37, 0.61, 6.7, 7.7, 8.5], "optB88-vdW": [-0.23, 0.65, 6.2, 7.4, 8.2], "RPBE": [-0.17, 0.7, 5.7, 6.9, 7.8], "bonds_at_the_saddle": "C–C 1.92 Å", "log10_prefactor": 13.1}, {"step": "CHCHCHCHC* → CHCCHCHC* + H*", "rev-vdW-DF2": [-0.28, 0.75, 6.7, 7.9, 8.8], "r²SCAN+rVV10": [-0.09, 0.98, 4.2, 5.9, 7.0], "optB88-vdW": [-0.24, 0.76, 6.6, 7.8, 8.6], "RPBE": [-0.29, 0.72, 7.0, 8.2, 9.0], "bonds_at_the_saddle": "C–H 1.52 Å", "log10_prefactor": 14.5}, {"step": "CHCCHCHC* → CCHCHC* + CH*", "rev-vdW-DF2": [0.39, 1.11, 1.4, 3.4, 4.8], "r²SCAN+rVV10": [0.41, 1.06, 1.9, 3.8, 5.2], "optB88-vdW": [0.43, 1.18, 0.7, 2.8, 4.3], "RPBE": [0.55, 1.32, -0.8, 1.6, 3.3], "bonds_at_the_saddle": "C–C 1.93 Å", "log10_prefactor": 13.2}, {"step": "CCHCHC* → 2 CHC*", "rev-vdW-DF2": [0.29, 1.38, -0.5, 2.0, 3.8], "r²SCAN+rVV10": [0.21, 1.32, 0.2, 2.5, 4.2], "optB88-vdW": [0.34, 1.45, -1.2, 1.4, 3.3], "RPBE": [0.37, 1.49, -1.6, 1.1, 3.0], "bonds_at_the_saddle": "C–C 1.98 Å", "log10_prefactor": 14.2}, {"step": "NO* → NO(g)", "rev-vdW-DF2": [2.66, 2.66, -10.9, -6.1, -2.8], "r²SCAN+rVV10": [2.56, 2.56, -9.8, -5.2, -2.0], "optB88-vdW": [2.6, 2.6, -10.2, -5.5, -2.3], "RPBE": [1.96, 1.96, -3.5, 0.0, 2.5], "log10_prefactor": 17.3}, {"step": "CH* → C* + H*", "rev-vdW-DF2": [0.43, 1.3, 0.7, 3.0, 4.5], "r²SCAN+rVV10": [0.42, 1.27, 1.0, 3.2, 4.7], "optB88-vdW": [0.48, 1.36, 0.1, 2.5, 4.1], "RPBE": [0.58, 1.43, -0.7, 1.8, 3.5], "bonds_at_the_saddle": "C–H 1.73 Å", "log10_prefactor": 14.4}, {"step": "2 C* → C2*", "times": "1/2", "rev-vdW-DF2": [-0.36, 1.11, 1.7, 3.7, 5.2], "r²SCAN+rVV10": [-0.66, 1.13, 1.5, 3.5, 5.0], "optB88-vdW": [-0.37, 1.12, 1.6, 3.6, 5.1], "RPBE": [-0.51, 1.05, 2.4, 4.3, 5.6], "bonds_at_the_saddle": "C–C 2.00 Å", "log10_prefactor": 13.5}, {"step": "C2* + H* → CHC*", "times": "1/2", "rev-vdW-DF2": [-0.51, 0.79, 5.5, 6.9, 7.9], "r²SCAN+rVV10": [-0.42, 0.86, 4.7, 6.3, 7.4], "optB88-vdW": [-0.53, 0.82, 5.1, 6.6, 7.6], "RPBE": [-0.57, 0.78, 5.6, 7.0, 7.9], "bonds_at_the_saddle": "C–H 1.46 Å", "log10_prefactor": 13.8}, {"step": "CHC* + H* → C2H2*", "times": "5/2", "rev-vdW-DF2": [-0.31, 0.82, 5.1, 6.6, 7.7], "r²SCAN+rVV10": [-0.29, 0.84, 4.9, 6.5, 7.6], "optB88-vdW": [-0.34, 0.83, 4.9, 6.5, 7.6], "RPBE": [-0.39, 0.85, 4.8, 6.3, 7.5], "bonds_at_the_saddle": "C–H 1.77 Å", "log10_prefactor": 13.8}, {"step": "C2H2* → C2H2(g)", "times": "5/2", "rev-vdW-DF2": [2.83, 2.83, -12.8, -7.6, -4.0], "r²SCAN+rVV10": [2.99, 2.99, -14.6, -9.1, -5.3], "optB88-vdW": [2.65, 2.65, -10.9, -6.1, -2.7], "RPBE": [1.99, 1.99, -3.9, -0.3, 2.2], "log10_prefactor": 17.2}, {"step": "Ni* → Ni(s)", "reaction_energy_eV": {"rev-vdW-DF2": -1.17, "r²SCAN+rVV10": -1.26, "optB88-vdW": -1.11, "RPBE": -1.05}}]}]}, "competing_reactions": {"fastest_steps_of_each_reactant_and_ligand": {"NiCp(NO)*": [{"step": "NiCp(NO)* → Ni(Cp)* + NO*", "values": "as above"}, {"step": "NiCp(NO)* → Ni(NO)* + (Cp)*", "note": "Its top isn't a converged saddle, but is held where a learned potential's was.", "rev-vdW-DF2": [-0.12, 6.8, 7.7, 8.4], "r²SCAN+rVV10": [-0.04, 0.76, 5.0, 6.3, 7.1], "optB88-vdW": [-0.01, 0.73, 5.3, 6.5, 7.3], "RPBE": [0.45, 1.37, -1.5, 0.9, 2.6], "log10_prefactor": 12.9}, {"step": "NiCp(NO)* → Ni(cyclo[CCHCHCHCH])(NO)* + H*", "rev-vdW-DF2": [-0.58, 0.76, 6.3, 7.5, 8.3], "r²SCAN+rVV10": [-0.47, 0.86, 5.3, 6.6, 7.6], "optB88-vdW": [-0.4, 0.89, 5.0, 6.4, 7.4], "RPBE": [0.21, 1.11, 2.7, 4.4, 5.7], "bonds_at_the_saddle": "C–H 1.61 Å", "log10_prefactor": 14.2}, {"step": "NiCp(NO)* → NiCp(NO)(g)", "rev-vdW-DF2": [2.17, 2.17, -5.4, -1.5, 1.2], "r²SCAN+rVV10": [2.57, 2.57, -9.6, -5.0, -1.7], "optB88-vdW": [2.23, 2.23, -6.1, -2.0, 0.8], "RPBE": [0.56, 0.56, 11.8, 12.7, 13.1], "log10_prefactor": 17.6}], "CH3OH*": [{"step": "CH3OH* → CH3OH(g)", "rev-vdW-DF2": [0.58, 0.58, 10.4, 11.3, 11.9], "r²SCAN+rVV10": [0.75, 0.75, 8.6, 9.8, 10.6], "optB88-vdW": [0.63, 0.63, 9.8, 10.8, 11.5], "RPBE": [0.0, 0.0, 13.0, 13.1, 13.1], "log10_prefactor": 16.4}, {"step": "CH3OH* → CH2OH* + H*", "rev-vdW-DF2": [0.05, 0.81, 5.7, 6.9, 7.7], "r²SCAN+rVV10": [0.02, 0.98, 3.8, 5.4, 6.5], "optB88-vdW": [0.19, 0.91, 4.6, 6.0, 7.0], "RPBE": [0.42, 0.93, 4.5, 5.9, 6.9], "bonds_at_the_saddle": "C–H 1.56 Å", "log10_prefactor": 14.0}, {"step": "CH3OH* → CH3O* + H*", "rev-vdW-DF2": [0.9, 5.5, 6.9, 7.8], "r²SCAN+rVV10": [-0.82, 0.88, 5.8, 7.1, 8.0], "optB88-vdW": [-0.56, 0.95, 5.0, 6.4, 7.4], "RPBE": [-0.31, 1.06, 3.8, 5.4, 6.6], "bonds_at_the_saddle": "O–H 1.31 Å", "log10_prefactor": 14.8}], "(Cp)*": [{"step": "(Cp)* → CHCHCHCHCH*", "rev-vdW-DF2": [0.52, 0.9, 3.6, 5.2, 6.3], "r²SCAN+rVV10": [0.49, 0.91, 3.6, 5.1, 6.3], "optB88-vdW": [0.61, 0.97, 2.9, 4.6, 5.8], "RPBE": [0.7, 1.02, 2.4, 4.2, 5.4], "bonds_at_the_saddle": "C–C 2.04 Å", "log10_prefactor": 13.2}, {"step": "(Cp)* → cyclo[CCHCHCHCH]* + H*", "rev-vdW-DF2": [0.67, 1.19, 2.2, 4.2, 5.6], "r²SCAN+rVV10": [0.68, 1.25, 1.6, 3.7, 5.1], "optB88-vdW": [0.72, 1.24, 1.6, 3.7, 5.2], "RPBE": [0.74, 1.28, 1.2, 3.4, 4.9], "bonds_at_the_saddle": "C–H 1.89 Å", "log10_prefactor": 14.7}], "NO*": [{"step": "NO* → N* + O*", "rev-vdW-DF2": [-1.03, 1.33, -0.9, 1.5, 3.2], "r²SCAN+rVV10": [-1.31, 1.22, 0.2, 2.4, 4.0], "optB88-vdW": [-1.06, 1.3, -0.6, 1.7, 3.4], "RPBE": [-0.76, 1.55, -3.2, -0.5, 1.5], "bonds_at_the_saddle": "N–O 1.67 Å", "log10_prefactor": 13.1}, {"step": "NO* → NO(g)", "values": "as above"}]}, "the_precursor_alone": {"about": "One dose and purge of the precursor on the clean face at 400 °C, in rev-vdW-DF2's simulation.", "gases_given_off_less_taken_up_per_nm2": {"H2(g)": 4.8, "NiCp(NO)(g)": -3.5, "NO(g)": 3.5, "C2H2(g)": 0.11, "CO(g)": 0.035, "N2(g)": 0.014, "CpH(g)": 0.0079}, "left_on_each_nm2": {"CCHCHC*": 1.8, "CCHCCHC*": 0.94, "CCHC*": 0.83, "CHCCHC*": 0.72}, "one_of_its_routes": "NiCp(NO)(g) → Ni(s) + CCHCCHC* + 3/2 H2(g) + NO(g)", "steps": [{"step": "NiCp(NO)(g) → NiCp(NO)*", "values": "as above"}, {"step": "NiCp(NO)* → Ni(Cp)* + NO*", "values": "as above"}, {"step": "Ni(Cp)* → Ni* + (Cp)*", "rev-vdW-DF2": [0.13, 0.41, 8.2, 8.8, 9.2], "r²SCAN+rVV10": [0.18, 0.49, 7.2, 8.0, 8.6], "optB88-vdW": [0.22, 0.5, 7.1, 7.9, 8.5], "RPBE": [0.79, 1.14, 0.3, 2.3, 3.7], "bonds_at_the_saddle": "Ni–C 2.63 Å", "log10_prefactor": 12.3}, {"step": "(Cp)* → CHCHCHCHCH*", "values": "as above"}, {"step": "CHCHCHCHCH* → CHCHCCHCH* + H*", "rev-vdW-DF2": [-0.2, 0.35, 10.6, 11.0, 11.4], "r²SCAN+rVV10": [-0.29, 0.24, 11.8, 12.1, 12.2], "optB88-vdW": [-0.19, 0.39, 10.2, 10.7, 11.1], "RPBE": [-0.16, 0.39, 10.1, 10.7, 11.1], "bonds_at_the_saddle": "C–H 1.65 Å", "log10_prefactor": 14.1}, {"step": "CHCHCCHCH* → CHCHCCHC* + H*", "rev-vdW-DF2": [0.1, 0.72, 6.6, 7.8, 8.6], "r²SCAN+rVV10": [0.14, 0.75, 6.3, 7.5, 8.4], "optB88-vdW": [0.15, 0.77, 6.0, 7.3, 8.2], "RPBE": [0.17, 0.8, 5.7, 7.0, 7.9], "bonds_at_the_saddle": "C–H 1.79 Å", "log10_prefactor": 14.1}, {"step": "CHCHCCHC* → CCHCCHC* + H*", "rev-vdW-DF2": [0.12, 0.75, 6.4, 7.6, 8.4], "r²SCAN+rVV10": [0.19, 0.8, 5.8, 7.1, 8.0], "optB88-vdW": [0.17, 0.81, 5.8, 7.1, 8.0], "RPBE": [0.2, 0.84, 5.4, 6.8, 7.8], "bonds_at_the_saddle": "C–H 1.80 Å", "log10_prefactor": 14.2}, {"step": "NO* → NO(g)", "values": "as above"}, {"step": "2 H* → H2*, with no saddle by assumption", "times": "3/2", "note": "Many starts of H2* fell apart as they relaxed on the learned potential PET-MAD, so the simulation lets it split and rejoin with no saddle, beside any path that has one. DFT didn't test that.", "reaction_energy_eV": {"rev-vdW-DF2": 0.82, "r²SCAN+rVV10": 0.85, "optB88-vdW": 0.79, "RPBE": 0.76}}, {"step": "H2* → H2(g)", "times": "3/2", "rev-vdW-DF2": [0.26, 0.26, 11.8, 12.2, 12.4], "r²SCAN+rVV10": [0.35, 0.35, 10.9, 11.4, 11.7], "optB88-vdW": [0.2, 0.2, 12.5, 12.7, 12.9], "RPBE": [0.0, 0.0, 13.0, 13.1, 13.1], "log10_prefactor": 14.4}, {"step": "Ni* → Ni(s)", "values": "as above"}]}, "by_thermodynamics": {"about": "Each reactant's most favourable overall reaction by itself or with the film, whatever its rate, among the calculated solids and this network's gases, by rev-vdW-DF2's free energy at 300 °C.", "NiCp(NO)": {"reaction": "NiCp(NO)(g) → Ni(s) + 13/4 C(s) + 1/2 CO2(g) + 1/2 N2(g) + 5/4 CH4(g)", "electronic energy, and free energy at 200, 300 and 400 °C with each gas at 1 bar, in eV": {"rev-vdW-DF2": [-4.15, -4.89, -5.03, -5.16], "r²SCAN+rVV10": [-4.46, -5.2, -5.34, -5.47], "optB88-vdW": [-4.29, -5.02, -5.16, -5.29], "RPBE": [-3.62, -4.35, -4.49, -4.63]}, "agreement": "The functionals agree on the sign at 300 °C, where they differ by up to 0.85 eV, or 17% of its mean size."}, "CH3OH": {"reaction": "CH3OH(g) → 1/4 CO2(g) + 3/4 CH4(g) + 1/2 H2O(g)", "electronic energy, and free energy at 200, 300 and 400 °C with each gas at 1 bar, in eV": {"rev-vdW-DF2": [-0.68, -0.99, -1.04, -1.09], "r²SCAN+rVV10": [-0.7, -1.01, -1.06, -1.11], "optB88-vdW": [-0.68, -0.99, -1.04, -1.1], "RPBE": [-0.78, -1.09, -1.15, -1.2]}, "agreement": "The functionals agree on the sign at 300 °C, where they differ by up to 0.11 eV, or 10% of its mean size."}}, "decomposition_in_the_gas": {"method": "Single points in Gaussian bases in our DFT code, on PBE0-D3(BJ) structures, for the single steps that a search with the learned potential OrbMol-v2 found likeliest. Saddles have transition-state theory's rates, and bonds that break without one a ceiling, from rejoining at every collision. The rates are for 10 Pa of the vapour in 100 Pa of N2, and are forward ones alone, so less is lost where the products rejoin. Surfaces, chains and routes of several steps aren't counted, and can be far faster. Against 5 measured rates of silanes' and aluminium alkyls' eliminations at high pressure, the rates were off by a mean factor of 18.1 in ωB97M-V, 19.8 in PBE0-D3(BJ) and 86.0 in r²SCAN-D4. As free-energy barriers, in ωB97M-V, 8 differences between them of over 0.2 eV (0.68 on average) were 29% off, and 100% had the right sign. So ωB97M-V missed our pass mark (tenfold, with differences under 50% off and 85% right in sign). No transition metal's rate was checked, nor the slowing at low pressure. These rates aren't in the simulation.", "NiCp(NO)": {"fastest_at_400_°C": "NiCp(NO) → NiCp + NO", "doubts": ["Some of these results are doubtful; see the notes after them."], "log10 of a ceiling on the calculated channels' forward rate per second at 200, 300 and 400 °C": {"ωB97M-V": [-5.5, -1.3, 1.3], "PBE0-D3(BJ)": [-10.2, -5.0, -1.4], "r²SCAN-D4": [-22.2, -14.8, -9.7], "ωB97M(2)": [-17.9, -11.3, -6.7], "CCSD(T)": [-17.3, -10.8, -6.3]}, "notes_on_the_results": {"doubts": ["ωB97M-V's energy of NiCp(NO) → NiCp + NO is 108 kJ/mol below CCSD(T)'s 351 (both electronic), so the main value is unsure."]}}, "CH3OH": {"fastest_at_400_°C": "CH3OH → CH3 + OH", "log10 of a ceiling on the calculated channels' forward rate per second at 200, 300 and 400 °C": {"ωB97M-V": [-27.2, -20.1, -15.0], "PBE0-D3(BJ)": [-26.3, -19.3, -14.4], "r²SCAN-D4": [-24.5, -17.9, -13.2], "ωB97M(2)": [-27.5, -20.3, -15.2], "CCSD(T)": [-26.8, -19.7, -14.8]}}}}, "simulated_growth": {"about": "Simulated every 25 °C. Growth is the metal's atoms a nm² in the last cycle, and counts from 0.15. It's unlimited, as in chemical vapour deposition, if it's over 30 or if a dose of the precursor by itself still deposits over a quarter as much after 200 to 1,900 s of it, on the shared steps, which lack any traps or routes that this cycle's add. That deposit may then still be changing, by tenfold or more. What one reactant deposits otherwise is named at about that share, and etching is a net loss of the metal. Such rates assume an endless supply of gas. Self-limited growth needn't be saturated, since the cycle may clear the residues that stop a reactant by itself. A window is where growth is self-limited, the metal's share of the deposit is within 9 at.% of the film's, the precursor doesn't go on depositing with its residues, and no foreign solid is named. One is named only if it's favoured at the end of every dose (in unlimited growth, of the precursor's), among the elements and the incomplete set of compounds, nearly all binary, that were calculated. The face also has to hold over one atom a nm² of each of its foreign elements, even if only in whole ligands, so a solid may be favoured within a window too. Of several, the one that gains most for each of its atoms is named, though another may be more stable. All four functionals put every checked deposition from a halide, a carbonyl or RuO4 too far uphill, by about half of its enthalpy's mean size, so a lack of growth, or etching, may be false even where they agree.", "doubt": "With no Hubbard U, rev-vdW-DF2 forms NiO from its elements with a static energy of -1.50 eV, 40% less in size than r²SCAN+rVV10's -2.51, so it may miss an oxide. The precursor's carbon has no sink in the model's main runs, so any that stays shuts the face, and limits the growth by assumption. A lack of deposition by the precursor alone, or a window's upper end, is therefore no sign that it's stable. In the other limit, if its carbon can also become graphite with no barrier, which may be too easy, the precursor alone first goes on depositing at 300 °C in rev-vdW-DF2. Only bare C atoms and chains become graphite, so any other fragments can jam the face, and delay that by over 100 K.", "rev-vdW-DF2": {"outcomes": {"50 to 475 °C": "no growth of Ni, with solid C favoured", "500 °C": "self-limited growth, with solid C favoured", "525 to 650 °C": "self-limited growth, with solid C favoured; the precursor by itself deposits more if its residues can form Ni3C (which is unstable to its elements at 300 °C, and so stands for an impure film)"}, "°C": [100, 150, 200, 250, 300, 350, 400], "Ni in a cycle": [0, 0.0075, 0, 0, 0, 0, 0.006], "Ni from the precursor alone, with no sink for its carbon": [0, 0, 0, 0, 0, 0, 0.005], "Ni from the precursor alone, if its residues can form solids, and its carbon graphite, with no barrier": [0, 0, 0, 0.007, 2.0, 4.2, 8.6], "C left in broken ligands by its first dose": [7.3, 8.4, 10, 12, 14, 17, 17], "at_400_°C_where_the_cycles_give_no_growth": {"left_on_each_nm2": {"CCHCCHC*": 1.5, "CCHC*": 1.2, "CCHCHC*": 1.1, "CHCCHC*": 0.34}, "most_limiting_step": "CHC* + H* → C2H2*, in the dose and purge of CH3OH. Its barrier on the bare face is 0.82 eV. Made ten times faster both ways, it raises the growth a few cycles later from 0.0058 to 0.02, the most of 22 tried that pile up no residue. Over the last 20 of 200 more cycles the mean growth is 0.025 with that haste, and 0.0043 without."}}, "r²SCAN+rVV10": {"outcomes": {"50 to 450 °C": "no growth of Ni, with solid C favoured", "475 °C": "self-limited growth, with solid C favoured", "500 to 650 °C": "self-limited growth, with solid C favoured; the precursor by itself deposits more if its residues can form Ni3C (which is unstable to its elements at 300 °C, and so stands for an impure film)"}, "°C": [100, 150, 200, 250, 300, 350, 400], "Ni in a cycle": [0, 0, 0, 0, 0, 0, 0.015], "Ni from the precursor alone, with no sink for its carbon": [0, 0, 0.0073, 0, 0, 0, 0.0079], "Ni from the precursor alone, if its residues can form solids, and its carbon graphite, with no barrier": [0, 0, 0.0084, 0, 4.9, 4.8, 15], "C left in broken ligands by its first dose": [7.8, 7.5, 8.3, 11, 18, 18, 18], "at_400_°C_where_the_cycles_give_no_growth": {"left_on_each_nm2": {"CCHCCHC*": 2.0, "CCHCHC*": 1.3, "CHCCHC*": 0.34, "CCHC*": 0.21}, "most_limiting_step": "CH3OH* → CH3O* + H*, in the dose and purge of CH3OH. Its barrier on the bare face is 0.88 eV. Made ten times faster both ways, it raises the growth a few cycles later from 0.015 to 0.035, the most of 23 tried that pile up no residue. Over the last 20 of 200 more cycles the mean growth is 0.038 with that haste, and 0.015 without."}}, "optB88-vdW": {"outcomes": {"50 to 450 °C": "no growth of Ni, with solid C favoured", "475 to 500 °C": "self-limited growth, with solid C favoured", "525 to 650 °C": "self-limited growth, with solid C favoured; the precursor by itself deposits more if its residues can form Ni3C (which is unstable to its elements at 300 °C, and so stands for an impure film)"}, "°C": [100, 150, 200, 250, 300, 350, 400], "Ni in a cycle": [0, 0.0076, 0, 0, 0, 0, 0], "Ni from the precursor alone, with no sink for its carbon": [0, 0, 0, 0, 0, 0, 0], "Ni from the precursor alone, if its residues can form solids, and its carbon graphite, with no barrier": [0, 0, 0, 0, 0.023, 4.1, 7.9], "still_changing_in_the_last_cycle": "450 °C", "C left in broken ligands by its first dose": [7.5, 9.2, 11, 12, 16, 18, 18], "at_400_°C_where_the_cycles_give_no_growth": {"left_on_each_nm2": {"CCHCCHC*": 1.7, "CCHCHC*": 1.3, "CCHC*": 1.0, "C2*": 0.14}, "most_limiting_step": "CHC* + H* → C2H2*, in the dose and purge of CH3OH. Its barrier on the bare face is 0.83 eV. Made ten times faster both ways, it raises the growth a few cycles later from 0.0042 to 0.042, the most of 15 tried that pile up no residue. Over the last 20 of 200 more cycles the mean growth is 0.1 with that haste, and 0.0027 without."}}, "RPBE": {"outcomes": {"50 to 375 °C": "no growth of Ni, with solid C favoured", "400 to 575 °C": "no growth of Ni, with solid C favoured; the precursor by itself deposits more if its residues can form Ni3C (which is unstable to its elements at 300 °C, and so stands for an impure film)", "600 to 650 °C": "self-limited growth, with solid C favoured; the precursor by itself deposits more if its residues can form Ni3C (which is unstable to its elements at 300 °C, and so stands for an impure film)"}, "°C": [100, 150, 200, 250, 300, 350, 400], "Ni in a cycle": [0, 0, 0, 0, 0, 0.024, 0.02], "Ni from the precursor alone, with no sink for its carbon": [0.0054, 0, 0, 0, 0, 0.018, 0.01], "the same if its residues can form solids": [0.0054, 0, 0, 0.013, 0, 0.028, 0.25], "Ni from the precursor alone, if its residues can form solids, and its carbon graphite, with no barrier": [0.0054, 0, 0.021, 0.036, 0.24, 1.7, 7.5], "still_changing_in_the_last_cycle": "225, 375 and 525 to 550 °C", "earlier_cycles_that_did_grow_where_the_last_doesn't,_if_ten_or_more": {"400 °C": 19}, "C left in broken ligands by its first dose": [0.032, 0.86, 4.3, 4.9, 6.8, 9.4, 8.8], "at_400_°C_where_the_cycles_give_no_growth": {"left_on_each_nm2": {"C2*": 4.5, "CCHC*": 0.14, "C*": 0.13}, "most_limiting_step": "None was confirmed. Making NO* → NO(g) ten times faster both ways raises the growth a few cycles later from 0.02 to 0.043, the most of 14 tried that pile up no residue, but that gain fades. Over the last 20 of 200 more cycles the mean growth is 0.0092 with that haste, and 0.015 without. No other step was followed so long."}}, "rev-vdW-DF2, if every adsorbate crowds every other": {"50 to 525 °C": "no growth of Ni, with solid C favoured", "550 °C": "no growth of Ni, with solid C favoured; the precursor by itself deposits more if its residues can form Ni3C (which is unstable to its elements at 300 °C, and so stands for an impure film)", "575 to 650 °C": "self-limited growth, with solid C favoured; the precursor by itself deposits more if its residues can form Ni3C (which is unstable to its elements at 300 °C, and so stands for an impure film)"}}, "one_simulated_cycle": {"about": "Cycle 23 of rev-vdW-DF2's simulation at 500 °C, on each nm². Only the largest amounts are given.", "doses": [{"dose": "NiCp(NO)", "gases_given_off_less_taken_up": {"C2H2(g)": 0.42, "NiCp(NO)(g)": -0.31, "NO(g)": 0.22, "CO(g)": 0.098, "HCN(g)": 0.097, "H2(g)": 0.057}, "left_after_its_purge": {"CCHC*": 1.9, "CCHCCHC*": 1.4, "CCHCHC*": 0.65, "CHCCHC*": 0.3, "C2*": 0.23}}, {"dose": "CH3OH", "gases_given_off_less_taken_up": {"C2H2(g)": 0.26, "H2(g)": 0.028, "CH3OH(g)": -0.026, "HCHO(g)": 0.016, "CO(g)": 0.0098}, "left_after_its_purge": {"CCHC*": 2.1, "CCHCCHC*": 1.2, "CCHCHC*": 0.48, "C2*": 0.43, "CHCCHC*": 0.22, "C*": 0.055}}]}, "simulated_window_up_to_400_°C": {"rev-vdW-DF2": "none", "r²SCAN+rVV10": "none", "optB88-vdW": "none", "RPBE": "none", "agreement": "No functional has one.", "rev-vdW-DF2, if every adsorbate crowds every other": "none"}}